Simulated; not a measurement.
{"formula": "Cd3TeS2", "space_group": "Fdd2", "property": "point defect", "of": {"defect": "S vacancy", "site": ["S", "8a", 0, 0, 0.1355]}, "method": {"name": "r²SCAN+rVV10 supercell at one k-point, searched from several starting structures in PBEsol, corrected for its size, and set against HSE06's band edges", "program": "VASP 6.6.1, with our DFT code for the band edges and the permittivity, and pydefect 0.10.1 for the correction", "known_error": "Seven anion vacancies' levels were 0.6 eV from measured ones on average; formation energies were 0.5 eV off for Schottky and Frenkel pairs, nearly all in halides, and a like calculation of neutral oxygen vacancies was 0.8 eV off."}, "notes": ["Charges from +2 to 0 were calculated, in a supercell of 72 atoms whose images lie 12.1 Å apart. There, at one mean-value k-point, away from Γ, VASP relaxed nine defect structures with PBEsol, and then, with r²SCAN+rVV10, the best at each charge that the defect held. A relaxation stops, often at its first step in the second functional, once it is predicted to gain under 4 meV more in the first or 8 meV in the second, and that gain is counted. One that runs out of steps may have up to 50 meV left. The size correction (after Kumagai and Oba) uses a static permittivity of 9.8 to 9.9 by axis. Of three sites it is on the one that is lowest at a charge of +2, by 0.05 and 0.10 eV in PBEsol. Its other charges were started only there, and on another site its levels may differ.", "The remaining notes are on the crystal's structure and ground state.", "Without spin–orbit coupling, a narrow gap in r²SCAN+rVV10 of a compound of Sb, Te, Hg or Tl can be too wide as well as too narrow."], "caution": "Some of these results are doubtful; see the notes after them.", "structure": {"cell": {"a": 8.579, "b": 25.74, "c": 12.114}, "sites": [["Cd", "16b", 0.0005, 0.2406, 0], ["Cd", "16b", 0.0184, 0.4186, 0.5164], ["Cd", "16b", 0.0182, 0.0783, 0.511], ["Te", "16b", 0.0017, 0.3295, 0.1331], ["S", "8a", 0, 0, 0.1355], ["S", "8a", 0, 0, 0.6361], ["S", "16b", 0.0006, 0.164, 0.1334]], "relaxed_in": "r²SCAN+rVV10", "starting_structure": "a calculated one from the Alexandria database"}, "values": {"host_band_gap_eV": 1.67, "stable_charges": [2, 0], "further_charges_may_be_stable": true, "transition_levels": [{"charges": "+2/0", "above_valence_band_eV": 0.82, "below_conduction_band_eV": 0.85}], "formation_energy_with_fermi_level_at_valence_band_top_eV": {"+2": -0.33, "0": 1.32}, "formation_energy_with_fermi_level_in_mid_gap_eV": 1.32, "growth_for_these_energies": {"favours_the_defect": "most", "chemical_potentials_from_elements_at_0_K_eV": {"S": -1.57}, "in_equilibrium_with": ["the phases into which the crystal would decompose, in its place", "elemental Cd", "solid CdS from the Materials Project"]}, "opposite_growth": {"chemical_potentials_from_elements_at_0_K_eV": {"S": -0.54}, "in_equilibrium_with": ["the phases into which the crystal would decompose, in its place", "elemental Te", "solid CdS from the Materials Project", "solid CdTe from the Materials Project"], "adds_to_formation_energy_eV": 1.03}}, "ground_state": {"method": "r²SCAN+rVV10", "program": "our DFT code", "energy_above_hull_meV_per_atom": 23, "magnetic_order": "none"}, "notes_on_the_results": {"notes": ["Aligned by the mean electrostatic potential, HSE06's valence-band top lies 0.28 eV below r²SCAN+rVV10's, and its conduction-band bottom 0.23 eV above r²SCAN+rVV10's, whose gap is 1.17 eV with the supercell's settings. These values leave out spin–orbit coupling, which narrows the ground state's gap by 0.10 eV. Unless it is said below, a deep level stays put while those edges move, so its depth changes by that edge's shift.", "The level (+2/0) takes more than one electron at once (negative U), and there the charge +1 lies 0.77 eV higher by a hydrogen-like estimate.", "At a charge of +2, its 4 nearest Cd (at first 2.56 Å away) move about 0.75 Å outwards. At a charge of 0, its 4 nearest Cd (at first 2.56 Å away) move by up to 0.7 Å outwards and 0.6 Å inwards.", "These energies put the crystal 23 meV per atom above its competing phases of other formulas, which is within the functional's error, so it is taken as level with them, which narrows the chemical potentials' range or fixes them.", "No run was made at a negative charge, since the search stops where PBEsol shows no level of the defect's own for more electrons, so such a state isn't ruled out.", "With the Fermi level less than 0.17 eV above the valence-band top its energy is below zero, so it would form until it had pushed the Fermi level back."]}, "run_times": {"this_property": ["Our DFT code, r²SCAN single point (24 atoms, 15 k-points): 34 s on 4 vCPUs (AMD EPYC).", "Our DFT code, r²SCAN single point (24 atoms, 75 k-points): 25 s on 16 vCPUs (AMD EPYC).", "Our DFT code, r²SCAN single point with band energies (24 atoms, 15 k-points, bands at 33 k-points): 31 s on 16 vCPUs (AMD EPYC).", "Our DFT code, r²SCAN single point with band energies (24 atoms, 15 k-points, bands at 4 k-points): 37 s on 4 vCPUs (AMD EPYC).", "Our DFT code, HSE06 single point (24 atoms, 32 k-points): 5.4 min on 32 vCPUs (AMD EPYC).", "Our DFT code, r²SCAN single point with band energies (24 atoms, 32 k-points, bands at 4 k-points): 42 s on 4 vCPUs (AMD EPYC).", "Our DFT code, r²SCAN DFPT Γ-point phonons, permittivity and Born charges with their ground state (24 atoms, 48 k-points, further k-points of its own for the field's response): 7.0 min on 16 vCPUs (AMD EPYC).", "pydefect, finite-size charge corrections, 8 runs: 2 to 6 s each on 4 vCPUs, summing to 21 s.", "Its runs, timed or not, include those on the perfect crystal, and any on an element, but not those behind its hull of competing phases."]}}